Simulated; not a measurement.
{"material": "amorphous Sb₅Se₄₈Te₄₇", "nominal_atomic_percent": {"Sb": 5.0, "Se": 48.0, "Te": 47.0}, "how_its_cells_were_made": "A learned potential (a NEP) cooled 6 melts of about 99 atoms (starting temperature 1200 K) at 0.7 K/ps, under 0.3 GPa, and another, PET-MAD, annealed them. VASP, in r²SCAN+rVV10 without spin, then relaxed each glass's atoms and volume at 0 K. The melts were cooled under a load, which was chosen to bring six trial glasses near their measured densities. So fast a quench leaves more disorder than a real glass has, and the composition may really crystallise or unmix.", "cells": 6, "density": {"method": "The volume that VASP's r²SCAN+rVV10 gave after the learned potential's quench.", "known_error": "It was about 4% under the measured density in 32 chalcogenide glasses and films.", "g_per_cm3": 5.2}, "thermal_conductivity": {"method": "Calculated by the harmonic theory of Allen and Feldman, in r²SCAN+rVV10 without spin, by our plane-wave PAW DFT code. That relaxed each cell's atoms again at its volume, to 0.003 eV/Å, and found its force constants by perturbation theory, at 300 eV and Γ. They were interpolated to 4×4×4 wavevectors, with the long-ranged forces of the Born charges. Those forces are left out in cells 3, 4, 5 and 6, and the levels there are smeared by 0.05 eV. A mode's diffusivity sums its couplings to the others by the heat flux, and we gave that sum's delta function a Gaussian's standard deviation of 0.29 to 0.3 meV, which is four spacings of the lower half of the modes. The modes have Bose–Einstein statistics, and the structure is frozen at every temperature. Anharmonicity, the long free paths of sound waves, any electrons' heat and a film's interfaces are left out.", "known_error": "It usually reads low, and it failed its check on changes. For about 35 chalcogenide glasses and films at room temperature, it gave a median of about 0.75 of the measured value, and 0.6 to 1.15 for eight in ten. Most bulk selenides read about 0.7, as did Ge₂Sb₂Te₅, the best-measured film, while one laboratory's films and two Te-rich glasses mostly read high. It followed the changes among bulk Ge–Ga–Se glasses, but among like tellurides it did worse than assuming none. Other temperatures are unchecked, and many such glasses soften or crystallise below 600 K.", "numerical_tests": "In tests on about ten chalcogenide cells, another k-point moved the value at 300 K by up to 4%, and the recommended 500 eV by about 1% at most. Leaving out the Born charges' forces lowered it by 2 to 6%. VASP's force constants, with our own sum, gave 7% more in one cell. Twice the atoms moved GeSe₂'s by −1 ± 3%.", "cautions": ["Some of these results are doubtful; see the notes after them."], "at_300_k_w_per_m_k": 0.145, "its_standard_error_over_the_cells": 0.001, "by_cell_at_300_k_w_per_m_k": {"1": 0.147, "2": 0.147, "3": 0.14, "4": 0.144, "5": 0.144, "6": 0.15}, "thermal_diffusivity_at_300_k_mm2_per_s": 0.12, "by_temperature_w_per_m_k": {"100 K": 0.137, "150 K": 0.142, "200 K": 0.144, "250 K": 0.145, "300 K": 0.145, "400 K": 0.146, "500 K": 0.146, "600 K": 0.146}, "notes_on_the_results": {"cautions": ["In cells 2, 3, 4, 5 and 6, some interpolated modes away from Γ are imaginary, and are left out.", "In cell 3, halving or doubling the Gaussian changes the value at 300 K by 21%.", "In cells 3 and 6, halving or doubling the Gaussian changes the value at 100 K by 11 to 22%.", "Cell 3: Its response to a field was very uneven, or off by over 10% by the program's estimate, so it was run again without the field.", "Cell 6: Its response to a field was very uneven, or off by over 10% by the program's estimate, so it was run again without the field."]}}, "minimum_thermal_conductivity": {"method": "Cahill and Pohl's formula, for comparison, with the speeds of sound from Voigt's averages of VASP's r²SCAN+rVV10 elastic constants. For those a learned potential proposed how the ions follow a strain.", "known_error": "It reads high. For about 35 chalcogenides, the value at 300 K was a median 1.3 times the measured one, and 1.1 to 2.1 for eight in ten. Such cells' Young's moduli average about 14% under the measured ones, so the speeds are probably a little low.", "longitudinal_and_transverse_speeds_km_per_s": [2.13, 1.14], "at_300_k_w_per_m_k": 0.23, "at_high_temperature_w_per_m_k": 0.24}, "thermodynamics": {"method": "Our harmonic sums over the same r²SCAN+rVV10 modes of our DFT code, at constant volume.", "known_error": "They weren't checked against measurements. They leave out anharmonicity, expansion, the glass transition and the configurational entropy.", "heat_capacity_j_per_g_k": {"100 K": 0.193, "150 K": 0.215, "200 K": 0.225, "250 K": 0.23, "300 K": 0.233, "400 K": 0.236, "500 K": 0.237, "600 K": 0.238}, "vibrational_entropy_at_300_k_j_per_k_and_mole_of_atoms": 48.2, "zero_point_energy_mev_per_atom": 19.5}, "vibrations": {"method": "Our sums over the same harmonic r²SCAN+rVV10 modes and Allen–Feldman diffusivities of our DFT code, with the cells pooled. A participation ratio is 1 where all atoms share a mode's energy equally.", "known_error": "They weren't checked against measurements. In four cells of various glasses, VASP's wavenumbers agreed within about 5 cm⁻¹ (root mean square). So small a cell describes the lowest band poorly, and overstates a localised mode's participation ratio.", "columns": ["per cent of the modes", "their mean diffusivity in mm²/s", "per cent of the conductivity at 300 K", "their mean participation ratio at Γ", "per cent of the infrared intensity at Γ, by the Born charges of cells 1 and 2"], "by_wavenumber_per_cm": {"0 to 20": [4.0, 0.485, 16.5, 0.42, 1.2], "20 to 40": [12.7, 0.252, 27.5, 0.49, 4.3], "40 to 60": [14.5, 0.179, 22.1, 0.48, 6.6], "60 to 80": [14.0, 0.131, 15.5, 0.44, 9.7], "80 to 100": [12.4, 0.092, 9.6, 0.37, 13.2], "100 to 120": [7.5, 0.054, 3.4, 0.24, 11.1], "120 to 140": [4.8, 0.033, 1.3, 0.11, 12.6], "140 to 160": [5.2, 0.021, 0.9, 0.1, 11.3], "160 to 180": [6.7, 0.024, 1.3, 0.12, 11.2], "180 to 200": [6.3, 0.018, 0.9, 0.1, 8.6], "200 to 220": [6.5, 0.015, 0.8, 0.09, 4.8], "220 to 240": [3.1, 0.005, 0.1, 0.05, 2.9], "240 to 260": [1.9, 0.002, 0.0, 0.03, 1.9], "260 to 280": [0.4, 0.001, 0.0, 0.02, 0.7]}}, "run_times": ["r²SCAN+rVV10 relaxation, perturbation theory with a field and Allen–Feldman sums in our DFT code, 4 runs (97 to 101 atoms): 873 to 3,907 s each on 16 vCPUs (AMD EPYC).", "r²SCAN+rVV10 relaxation, perturbation theory and Allen–Feldman sums in our DFT code, 4 runs (97 to 101 atoms): 1,018 to 3,517 s each on 16 vCPUs (AMD EPYC)."]}